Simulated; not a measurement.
{"formula": "C12H2F8N2S4", "space_group": "P2_1/c", "property": "spin–orbit splittings at the band edges", "method": {"name": "r²SCAN with spin–orbit coupling", "program": "dft", "known_error": "In our tests on 11 semiconductors with no atom heavier than tellurium, r²SCAN's split-off energies were typically 5% under the measured ones (in Carrier and Wei, arXiv:cond-mat/0403409), while its gaps are usually too narrow, and its spin splittings have had only one test against measurement (Sakano et al., arXiv:1205.3005)."}, "notes": ["The bands, and so the gap, were made self-consistent with spin–orbit coupling, with no atom moved.", "The crystal has an inversion, which with time reversal keeps every level twofold, so no band's spins are split.", "Coordinates of k are in the reciprocal axes of the conventional cell.", "The remaining notes are on the crystal's structure and ground state.", "In a crystal of molecules, the gap in r²SCAN+rVV10 was typically 35 to 45% narrower than by G₀W₀ in our tests."], "values": {"r²SCAN_gap_without_the_coupling_eV": 2.9, "r²SCAN_gap_with_the_coupling_eV": 2.9, "valence_top_at": "near k = (0.42, 0, −0.25)", "conduction_bottom_at": "near k = (0, 0.33, 0)", "valence_spin_splitting_meV": 0, "valence_spin_splitting_coefficient_α_eV_Å": 0, "conduction_spin_splitting_meV": 0, "conduction_spin_splitting_coefficient_α_eV_Å": 0}, "structure": {"cell": {"a": 12.116, "b": 5.278, "c": 13.44, "beta": 124.53}, "sites": [["C", "4e", 0.1184, 0.1263, 0.3897], ["C", "4e", 0.1373, 0.2049, 0.977], ["C", "4e", 0.1856, 0.1631, 0.3355], ["C", "4e", 0.224, 0.0017, 0.0099], ["C", "4e", 0.2739, 0.1357, 0.8676], ["C", "4e", 0.2943, 0.5361, 0.4574], ["H", "4e", 0.4026, 0.7221, 0.9276], ["N", "4e", 0.3744, 0.7497, 0.9853], ["S", "4e", 0.3542, 0.0873, 0.7933], ["S", "4e", 0.4909, 0.6491, 0.1262], ["F", "4e", 0.0356, 0.5696, 0.8586], ["F", "4e", 0.0699, 0.2361, 0.0264], ["F", "4e", 0.1655, -0.0043, 0.2525], ["F", "4e", 0.2341, 0.6647, 0.5895]], "relaxed_in": "r²SCAN+rVV10", "starting_structure": "a measured one from the Crystallography Open Database"}, "ground_state": {"method": "r²SCAN+rVV10", "program": "dft", "energy_above_hull_meV_per_atom": 314, "magnetic_order": "none"}, "notes_on_the_results": {"notes": ["Without the coupling, neither edge is a threefold level that lies clear of the other bands, so no split-off energy is given.", "The remaining notes are on the crystal's structure and ground state.", "Its volume ends 6% smaller than in the measured structure from which it began. The calculation leaves out thermal and zero-point expansion."]}, "run_times": {"this_property": ["r²SCAN single point, 2 runs (56 atoms): 12 s (16 k-points) and 42 s (60 k-points) on 16 vCPUs (Intel Xeon).", "r²SCAN single point with band energies, 3 runs (56 atoms, 16 k-points): from 24 s (bands at 41 k-points) to 50 s (bands at 63 k-points) on 16 vCPUs (Intel Xeon), summing to 1.9 min.", "r²SCAN+SOC single point with band energies (56 atoms, 16 k-points, with a search for the band edges over many further k-points): 51 s on 16 vCPUs (Intel Xeon).", "Together these used 58 vCPU-minutes."]}}